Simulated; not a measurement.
{"material": "amorphous Tm₀.₈Ta₀.₂O₁.₇ on 4H-SiC", "family": "amorphous insulators on GaN and silicon carbide", "design": {"channel": "4H-SiC", "host": "Tm", "guest": "Ta", "share": 0.2, "nitrogen": 0}, "what": "one cell of amorphous Tm₀.₈Ta₀.₂O₁.₇", "formula": "Ta7Tm29O61", "method": "Quenched from the melt with the learned potential PET-MAD, which also gave the vibrations, and relaxed with its cell in r²SCAN (our DFT code). The gap with vibrations is from one snapshot, so its difference from the gap at rest is noisy. A gap is at Γ. It passes over one filled level for every 20 anions, and up to as many empty ones that are spread over fewer than ten atoms. The optical permittivity is from r²SCAN in VASP.", "check_against_measurements": {"summary": "Barriers for holes were compared with 18 photoemission values from three groups, mostly of simple oxides on GaN. A change of insulator within one group's values was 0.63 eV off, against 1.03 eV for predicting no change, but among the metal oxides alone it was hardly better than predicting no change. Barriers for electrons failed the same check (1.6 eV off, no better than no change), and oxynitrides, the interface's own dipole and the other properties are unchecked.", "properties": {"barrier for holes": {"bar": "missed, with an error in a change of 0.63 eV, where 0.5 was allowed and predicting no change gives 1.03", "least_change_taken_as_resolved": "0.65 eV"}}, "failed": {"barrier for electrons": "an error in a change of 1.63 eV, against a bar of 0.50 and 1.60 for predicting no change"}}, "known_limit": "Against 12 measured cases on GaN and SiC, ten of this method's conduction edges were within about 0.8 eV, as often high as low. MgO's was about 3 eV too low, and that of an oxide of Al and Ti 1.5 eV too high. So a change in the barrier for electrons between insulators was no better than predicting none. Where our DFT code holds a lanthanide's 4f shell in the core, it uses pslibrary's PAW files with an added f projector. That projector was set by agreement with VASP, so a repeat in VASP isn't wholly independent.", "caveats": ["The learned potential treated Tm as Lu. DFT has Tm with its 4f shell in the core, so the edges leave out any 4f levels.", "By our own rule, a cell is partly crystallised if its cations' strongest Bragg peak is over half a perfect crystal's. Glassy ones have 0.15 to 0.4 of it, and some lie between.", "The hybrid's gaps of these glasses can miss those of real films by about 2 eV either way. Silica's is 9.9 eV against a measured 8.9 (Afanas'ev and Stesmans, 2000), and MgO's barriers on GaN are 2.3 eV for holes and 0.1 for electrons, against a measured 1.2 and 2.8 (Supardan and colleagues, 2019)."], "quench_ps": 14.7, "partly_crystallised": false, "density_g_cm3": 8.884, "optical_permittivity_zz": 3.891, "gap_ev": {"r2scan": 4.181, "hse06": 5.247, "dielectric_dependent_pbe0": 6.068, "dielectric_dependent_pbe0_with_vibrations": 5.78}, "cations": {"Ta": {"anions_around": 5.714, "median_bond_angstrom": 1.977}, "Tm": {"anions_around": 6.552, "median_bond_angstrom": 2.248}}, "largest_force_left_ev_angstrom": 0.02, "structure_from_learned_potential": {"lattice_angstrom": [[11.023, 0.0, 0.0], [0.0, 11.023, 0.0], [0.0, 0.0, 11.023]], "sites_fractional": [["O", 0.7062, 0.843, 0.8016], ["O", 0.6584, 0.7319, 0.0279], ["O", 0.3184, 0.1852, 0.7336], ["O", 0.8317, 0.5185, 0.4166], ["Ta", 0.3002, 0.0398, 0.6577], ["Tm", 0.4472, 0.3166, 0.1164], ["O", 0.1839, 0.2332, 0.9322], ["Tm", 0.3274, 0.098, 0.9531], ["Tm", 0.8205, 0.5558, 0.0152], ["O", 0.8989, 0.4756, 0.1742], ["O", 0.3258, 0.9023, 0.0106], ["Tm", 0.0704, 0.3512, 0.0374], ["O", 0.6054, 0.1938, 0.1035], ["O", 0.6585, 0.6243, 0.2989], ["O", 0.0415, 0.8278, 0.2713], ["Ta", 0.5424, 0.591, 0.0042], ["Tm", 0.7022, 0.1598, 0.5254], ["O", 0.8605, 0.0306, 0.5068], ["Tm", 0.2187, 0.1178, 0.2708], ["Tm", 0.6037, 0.4284, 0.7083], ["O", 0.1011, 0.0323, 0.0958], ["O", 0.3523, 0.1493, 0.1388], ["Tm", 0.9555, 0.6359, 0.2771], ["O", 0.4111, 0.4554, 0.7049], ["Tm", 0.5594, 0.9141, 0.6888], ["Tm", 0.0661, 0.5921, 0.8308], ["Tm", 0.6239, 0.146, 0.9072], ["O", 0.4924, 0.005, 0.8681], ["Ta", 0.6683, 0.0822, 0.2165], ["O", 0.4434, 0.7297, 0.8819], ["O", 0.2874, 0.4163, 0.1772], ["O", 0.8048, 0.4869, 0.6615], ["O", 0.5849, 0.6174, 0.6261], ["Ta", 0.9439, 0.9171, 0.3899], ["Tm", 0.4598, 0.9145, 0.3969], ["Tm", 0.7035, 0.681, 0.4808], ["Tm", 0.3139, 0.3612, 0.8383], ["O", 0.0306, 0.0681, 0.3469], ["Tm", 0.5192, 0.8763, 0.0211], ["O", 0.4426, 0.0343, 0.5622], ["O", 0.836, 0.7788, 0.3655], ["Tm", 0.7553, 0.661, 0.7466], ["Tm", 0.1841, 0.7584, 0.4018], ["Tm", 0.048, 0.0881, 0.8937], ["Tm", 0.2718, 0.5801, 0.0821], ["O", 0.8939, 0.6788, 0.8772], ["O", 0.6402, 0.4812, 0.0958], ["O", 0.1876, 0.0697, 0.5402], ["O", 0.2711, 0.9196, 0.2934], ["O", 0.3109, 0.2537, 0.3909], ["O", 0.5317, 0.37, 0.301], ["O", 0.44, 0.6813, 0.1124], ["O", 0.8548, 0.29, 0.5569], ["O", 0.3474, 0.4907, 0.4589], ["O", 0.0358, 0.4634, 0.6845], ["Tm", 0.8494, 0.9343, 0.684], ["Ta", 0.2902, 0.8054, 0.849], ["O", 0.8356, 0.7581, 0.6075], ["O", 0.6937, 0.9907, 0.0322], ["Tm", 0.179, 0.4307, 0.3372], ["O", 0.5648, 0.3079, 0.5488], ["O", 0.7006, 0.2898, 0.8059], ["O", 0.0496, 0.861, 0.5067], ["O", 0.9358, 0.2082, 0.9985], ["O", 0.0616, 0.5741, 0.4458], ["O", 0.6904, 0.0588, 0.6873], ["O", 0.8174, 0.9842, 0.2393], ["O", 0.5622, 0.9195, 0.2175], ["O", 0.2291, 0.6771, 0.7442], ["O", 0.4175, 0.477, 0.9777], ["O", 0.6491, 0.5481, 0.8681], ["O", 0.4517, 0.2496, 0.9278], ["O", 0.7771, 0.2208, 0.2668], ["O", 0.3605, 0.7526, 0.4645], ["O", 0.6045, 0.8479, 0.5045], ["O", 0.1608, 0.6272, 0.2374], ["Tm", 0.7264, 0.4324, 0.2701], ["Tm", 0.8213, 0.8481, 0.9638], ["O", 0.1699, 0.7338, 0.9665], ["O", 0.0572, 0.3392, 0.4631], ["O", 0.3647, 0.8608, 0.6931], ["Tm", 0.7097, 0.7849, 0.2171], ["O", 0.091, 0.2731, 0.2191], ["Tm", 0.9449, 0.1462, 0.1851], ["Tm", 0.1725, 0.8622, 0.1287], ["Tm", 0.0141, 0.1645, 0.5338], ["Ta", 0.9486, 0.4565, 0.5345], ["O", 0.2147, 0.9756, 0.8155], ["O", 0.8709, 0.7228, 0.1184], ["O", 0.1816, 0.4821, 0.9374], ["O", 0.5916, 0.0954, 0.3692], ["Ta", 0.4396, 0.3507, 0.4386], ["O", 0.9423, 0.446, 0.9171], ["O", 0.9401, 0.938, 0.8521], ["Tm", 0.8841, 0.3251, 0.7743], ["Tm", 0.3879, 0.6317, 0.6162], ["O", 0.9858, 0.1612, 0.7256]]}, "structure_after_r2scan": {"lattice_angstrom": [[10.987, 0.024, 0.116], [0.024, 11.078, -0.365], [0.116, -0.365, 10.98]], "sites_fractional": [["O", 0.6803, 0.8457, 0.8547], ["O", 0.6552, 0.7267, 0.0481], ["O", 0.3365, 0.1655, 0.7366], ["O", 0.8304, 0.4779, 0.4058], ["Ta", 0.313, 0.0196, 0.6539], ["Tm", 0.4499, 0.3349, 0.1219], ["O", 0.1872, 0.231, 0.9228], ["Tm", 0.3401, 0.1045, 0.9474], ["Tm", 0.8069, 0.5571, 0.0161], ["O", 0.8943, 0.4534, 0.1554], ["O", 0.3364, 0.9122, 0.0028], ["Tm", 0.0631, 0.356, 0.0384], ["O", 0.6161, 0.2181, 0.126], ["O", 0.7126, 0.6007, 0.2762], ["O", 0.0611, 0.8255, 0.284], ["Ta", 0.5306, 0.5955, 0.0111], ["Tm", 0.7048, 0.1625, 0.5256], ["O", 0.8631, 0.0432, 0.4924], ["Tm", 0.2342, 0.1398, 0.2771], ["Tm", 0.6122, 0.435, 0.7026], ["O", 0.0826, 0.0158, 0.0776], ["O", 0.3565, 0.1653, 0.1337], ["Tm", 0.9315, 0.613, 0.274], ["O", 0.4091, 0.4284, 0.664], ["Tm", 0.5868, 0.9201, 0.7014], ["Tm", 0.0601, 0.586, 0.8326], ["Tm", 0.6384, 0.1665, 0.9152], ["O", 0.5128, 0.0227, 0.8705], ["Ta", 0.6708, 0.0842, 0.2143], ["O", 0.442, 0.7203, 0.8937], ["O", 0.2795, 0.4164, 0.1737], ["O", 0.7956, 0.5242, 0.6377], ["O", 0.571, 0.6182, 0.6211], ["Ta", 0.9381, 0.92, 0.3743], ["Tm", 0.4516, 0.9164, 0.3804], ["Tm", 0.7038, 0.6572, 0.4757], ["Tm", 0.3178, 0.3563, 0.8323], ["O", 0.0418, 0.0668, 0.3376], ["Tm", 0.5397, 0.8848, 0.0028], ["O", 0.4644, 0.0088, 0.5662], ["O", 0.8424, 0.7731, 0.379], ["Tm", 0.737, 0.6812, 0.7572], ["Tm", 0.1466, 0.7396, 0.4304], ["Tm", 0.0561, 0.0755, 0.8882], ["Tm", 0.2587, 0.579, 0.0878], ["O", 0.8859, 0.6801, 0.8751], ["O", 0.6204, 0.4725, 0.0889], ["O", 0.2039, 0.0614, 0.5405], ["O", 0.2919, 0.9563, 0.2748], ["O", 0.3147, 0.2706, 0.4106], ["O", 0.5218, 0.393, 0.3237], ["O", 0.4241, 0.676, 0.1296], ["O", 0.8612, 0.2871, 0.5769], ["O", 0.3296, 0.5159, 0.458], ["O", 0.024, 0.4476, 0.6916], ["Tm", 0.8783, 0.9526, 0.6691], ["Ta", 0.2942, 0.8003, 0.8561], ["O", 0.7476, 0.8094, 0.6189], ["O", 0.7128, 0.0174, 0.0383], ["Tm", 0.1781, 0.4352, 0.3417], ["O", 0.5839, 0.3164, 0.54], ["O", 0.7088, 0.3058, 0.8065], ["O", 0.0164, 0.8721, 0.5224], ["O", 0.9375, 0.2084, 0.9853], ["O", 0.0413, 0.5758, 0.4669], ["O", 0.7095, 0.0662, 0.6926], ["O", 0.8206, 0.9679, 0.2405], ["O", 0.5637, 0.9317, 0.1978], ["O", 0.2243, 0.6776, 0.7405], ["O", 0.4071, 0.4822, 0.9687], ["O", 0.6426, 0.5566, 0.8673], ["O", 0.4615, 0.2595, 0.9295], ["O", 0.7881, 0.2064, 0.2821], ["O", 0.3222, 0.7845, 0.478], ["O", 0.586, 0.7856, 0.4033], ["O", 0.1376, 0.6031, 0.25], ["Tm", 0.72, 0.4037, 0.253], ["Tm", 0.8359, 0.8515, 0.9828], ["O", 0.1776, 0.7332, 0.9766], ["O", 0.0593, 0.3341, 0.4592], ["O", 0.3931, 0.8475, 0.7086], ["Tm", 0.6971, 0.7838, 0.2384], ["O", 0.0924, 0.2691, 0.2124], ["Tm", 0.9537, 0.1417, 0.1791], ["Tm", 0.1856, 0.8747, 0.1352], ["Tm", 0.0279, 0.1607, 0.5248], ["Ta", 0.9386, 0.4468, 0.5374], ["O", 0.2211, 0.9646, 0.8079], ["O", 0.8782, 0.7157, 0.1222], ["O", 0.177, 0.4783, 0.9328], ["O", 0.5956, 0.0846, 0.3727], ["Ta", 0.433, 0.3758, 0.4704], ["O", 0.9403, 0.4496, 0.9164], ["O", 0.9392, 0.9278, 0.8476], ["Tm", 0.8984, 0.3065, 0.783], ["Tm", 0.3812, 0.6558, 0.605], ["O", 0.9871, 0.1321, 0.7161]]}, "run_times": ["r²SCAN and HSE06 on the channel's crystal in our DFT code (8 atoms): 8 s on 16 vCPUs (Intel Xeon).", "melt, quench and vibrations of the glass with PET-MAD, 6 runs (97 atoms): 732 to 1,465 s each on 4 vCPUs (AMD EPYC, Intel Xeon).", "r²SCAN relaxation of the glass in our DFT code, 6 runs (97 atoms): 130 to 481 s each on 16 vCPUs (AMD EPYC, Intel Xeon).", "levels of the glass in our DFT code, once with HSE06 and twice with dielectric-dependent PBE0, 6 runs (97 atoms): 181 to 296 s each on 16 vCPUs (AMD EPYC).", "melt and quench of the insulator on the channel with PET-MAD, 10 runs (272 atoms): 606 to 1,728 s each on 16 vCPUs (AMD EPYC, Intel Xeon).", "r²SCAN relaxation of the stack in our DFT code, 10 runs (368 atoms): 291 to 757 s each on 16 vCPUs (Intel Xeon)."]}